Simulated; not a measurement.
{"formula": "KIO3", "space_group": "R3m", "property": "relaxed structure and ground state", "method": {"name": "HSEsol", "program": "dft", "in_general": "The crystal is relaxed with density functional theory in a plane-wave PAW code, using HSEsol, a hybrid of PBEsol with a quarter of exact exchange at short range, with spin. DFT starts from a learned potential's guess (PET-MAD or PET-OMat) where that lies near the starting structure, and from the starting structure too where the guess goes far. A few collinear magnetic orders are tried wherever a moment survives, and the relaxation keeps the starting symmetry unless such an order lowers it. All this is at 0 K, for perfectly ordered crystals, without zero-point energy, spin–orbit coupling, a Hubbard U or long-range dispersion forces. Here r²SCAN relaxes each crystal first and searches its magnetic orders. HSEsol then relaxes it again on a coarser k-mesh, and its energy is corrected to the usual mesh by the change that r²SCAN shows between the two. In HSE06, where we tested it, that leaves an error of about 2 meV per atom in an insulator, and up to 20 in a metal. Where both functionals give a crystal no moments and a gap of over 0.15 eV, and r²SCAN shows that the coarser mesh displaces its structure, that is corrected in the same way.", "caveats": ["HSEsol keeps HSE06's screening length, which HSE06's authors chose partly by its agreement with 13 solids' measured band gaps, and this crystal may have been among them.", "At room temperature the crystal is triclinic, so a measurement may be of that form and not of this one."]}, "structure": {"cell": {"a": 6.204, "c": 7.73}, "sites": [["K", "3a", 0, 0, 0], ["I", "3a", 0, 0, 0.5049], ["O", "9b", 0.1472, 0.8528, 0.3935]], "relaxed_in": "HSEsol", "starting_structure": "a calculated one from the Materials Project", "before_relaxation": {"space_group": "R3m", "cell": {"a": 6.203, "c": 7.864}, "sites": [["K", "3a", 0, 0, 0], ["I", "3a", 0, 0, 0.4985], ["O", "9b", 0.1488, 0.8512, 0.3883]]}}, "values": {"volume_Å3_per_atom": 17.18, "density_g_per_cm3": 4.14, "formation_energy_eV_per_atom": -0.917, "band_gap_eV": 3.66, "least_direct_gap_eV": 3.66, "magnetic_order": "none"}, "notes_on_the_results": {"notes": ["Relaxed KIO₃: space group R3m, 5 atoms in the primitive cell, 17.18 Å³ per atom, 4.14 g/cm³", "Neighbours: K has 12 O (3 at 2.91, 6 at 3.14 and 3 at 3.43 Å) [KO₁₂ cuboctahedron]. I has 3 O at 1.80 Å [IO₃ trigonal pyramid]. O has 1 I at 1.80 Å and 4 K (1 at 2.91, 2 at 3.14 and 1 at 3.43 Å). The shortest K–I distance is 3.79 Å.", "Formation energy: −0.917 eV per atom, from bcc K (space group Im-3m), solid I₂ (space group Cmce) and O₂ molecules.", "Magnetism: no moments.", "r²SCAN had relaxed the crystal to 17.87 Å³ per atom.", "Band gap (HSEsol): 3.66 eV, direct, at the zone-boundary point k = (0, 0, 1.5). On this structure r²SCAN's gap is 3.02 eV, and direct. Here k is in the reciprocal axes of the conventional cell."]}, "run_times": {"this_calculation": ["r²SCAN single point, 4 runs (5 atoms): from 2 s (32 k-points) to 6 s (108 k-points, spin-polarised) on 4 vCPUs (AMD EPYC), summing to 17 s.", "r²SCAN relaxation (5 atoms, 108 k-points, 8 steps): 11 s on 4 vCPUs (AMD EPYC).", "HSEsol relaxation (5 atoms, 32 k-points, 7 steps): 30 s on 16 vCPUs (AMD EPYC).", "r²SCAN single point with band energies, 2 runs (5 atoms, 108 k-points): 4 s (bands at 3 k-points) and 6 s (bands at 101 k-points) on 4 vCPUs.", "HSEsol single point (5 atoms, 54 k-points): 6 s on 16 vCPUs (Intel Xeon).", "Together these used 12 vCPU-minutes."]}}